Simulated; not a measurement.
{"material": "amorphous Ta₀.₉Sm₀.₁O₂.₄ on GaN", "family": "amorphous insulators on GaN and silicon carbide", "design": {"channel": "GaN", "host": "Ta", "guest": "Sm", "share": 0.1, "nitrogen": 0}, "what": "one cell of amorphous Ta₀.₉Sm₀.₁O₂.₄", "formula": "Sm3Ta27O72", "method": "Quenched from the melt with the learned potential PET-MAD, which also gave the vibrations, and relaxed with its cell in r²SCAN (our DFT code). The gap with vibrations is from one snapshot, so its difference from the gap at rest is noisy. A gap is at Γ. It passes over one filled level for every 20 anions, and up to as many empty ones that are spread over fewer than ten atoms. The optical permittivity is from r²SCAN in VASP.", "check_against_measurements": {"summary": "Barriers for holes were compared with 18 photoemission values from three groups, mostly of simple oxides on GaN. A change of insulator within one group's values was 0.63 eV off, against 1.03 eV for predicting no change, but among the metal oxides alone it was hardly better than predicting no change. Barriers for electrons failed the same check (1.6 eV off, no better than no change), and oxynitrides, the interface's own dipole and the other properties are unchecked.", "properties": {"barrier for holes": {"bar": "missed, with an error in a change of 0.63 eV, where 0.5 was allowed and predicting no change gives 1.03", "least_change_taken_as_resolved": "0.65 eV"}}, "failed": {"barrier for electrons": "an error in a change of 1.63 eV, against a bar of 0.50 and 1.60 for predicting no change"}}, "known_limit": "Against 12 measured cases on GaN and SiC, ten of this method's conduction edges were within about 0.8 eV, as often high as low. MgO's was about 3 eV too low, and that of an oxide of Al and Ti 1.5 eV too high. So a change in the barrier for electrons between insulators was no better than predicting none. Where our DFT code holds a lanthanide's 4f shell in the core, it uses pslibrary's PAW files with an added f projector. That projector was set by agreement with VASP, so a repeat in VASP isn't wholly independent.", "caveats": ["The learned potential treated Sm as Y. DFT has Sm with its 4f shell in the core, so the edges leave out any 4f levels.", "By our own rule, a cell is partly crystallised if its cations' strongest Bragg peak is over half a perfect crystal's. Glassy ones have 0.15 to 0.4 of it, and some lie between.", "The hybrid's gaps of these glasses can miss those of real films by about 2 eV either way. Silica's is 9.9 eV against a measured 8.9 (Afanas'ev and Stesmans, 2000), and MgO's barriers on GaN are 2.3 eV for holes and 0.1 for electrons, against a measured 1.2 and 2.8 (Supardan and colleagues, 2019)."], "quench_ps": 13.8, "partly_crystallised": false, "density_g_cm3": 6.659, "optical_permittivity_zz": 3.829, "gap_ev": {"r2scan": 4.079, "hse06": 5.141, "dielectric_dependent_pbe0": 6.01, "dielectric_dependent_pbe0_with_vibrations": 5.758}, "cations": {"Sm": {"anions_around": 6.667, "median_bond_angstrom": 2.344}, "Ta": {"anions_around": 5.481, "median_bond_angstrom": 1.945}}, "largest_force_left_ev_angstrom": 0.032, "structure_from_learned_potential": {"lattice_angstrom": [[11.695, 0.0, 0.0], [0.0, 11.695, 0.0], [0.0, 0.0, 11.695]], "sites_fractional": [["Sm", 0.1588, 0.6878, 0.8916], ["Ta", 0.113, 0.9111, 0.4461], ["O", 0.148, 0.266, 0.6143], ["O", 0.8041, 0.0534, 0.5078], ["Ta", 0.4331, 0.0723, 0.4364], ["O", 0.9622, 0.0576, 0.9767], ["O", 0.3428, 0.687, 0.9491], ["Ta", 0.6899, 0.1269, 0.5863], ["O", 0.6895, 0.512, 0.0407], ["O", 0.5026, 0.5931, 0.642], ["Sm", 0.8703, 0.5721, 0.4048], ["O", 0.6445, 0.8032, 0.2647], ["O", 0.9552, 0.2272, 0.4391], ["O", 0.296, 0.7264, 0.1794], ["Ta", 0.0787, 0.5017, 0.1422], ["Ta", 0.8685, 0.1053, 0.3492], ["O", 0.5982, 0.7975, 0.566], ["O", 0.9107, 0.3289, 0.6712], ["O", 0.9618, 0.8788, 0.1615], ["O", 0.2443, 0.8, 0.5203], ["Ta", 0.6487, 0.328, 0.3821], ["O", 0.3492, 0.1647, 0.5439], ["O", 0.7319, 0.5002, 0.6238], ["O", 0.3699, 0.9871, 0.9075], ["O", 0.6718, 0.6422, 0.4441], ["O", 0.5225, 0.3204, 0.9756], ["O", 0.6096, 0.9412, 0.87], ["O", 0.1553, 0.1183, 0.9995], ["Ta", 0.3098, 0.1379, 0.9401], ["O", 0.8589, 0.7196, 0.2931], ["Ta", 0.8213, 0.4079, 0.0026], ["Ta", 0.6732, 0.658, 0.6113], ["O", 0.0818, 0.677, 0.0906], ["Ta", 0.6828, 0.8032, 0.9051], ["Ta", 0.3239, 0.5957, 0.092], ["O", 0.1083, 0.8621, 0.9761], ["O", 0.5857, 0.3414, 0.7397], ["O", 0.1813, 0.854, 0.7716], ["O", 0.4919, 0.9249, 0.4165], ["Ta", 0.1064, 0.8217, 0.1527], ["Ta", 0.9373, 0.7985, 0.698], ["O", 0.4417, 0.6873, 0.3804], ["O", 0.2614, 0.0024, 0.38], ["O", 0.1227, 0.7974, 0.3214], ["Ta", 0.0234, 0.1925, 0.0845], ["O", 0.4613, 0.5181, 0.1147], ["O", 0.3654, 0.376, 0.683], ["O", 0.5489, 0.723, 0.955], ["O", 0.5688, 0.1564, 0.4643], ["O", 0.0028, 0.473, 0.5032], ["Ta", 0.4199, 0.4732, 0.5682], ["O", 0.9245, 0.1509, 0.2012], ["Ta", 0.0089, 0.3258, 0.5507], ["Ta", 0.4473, 0.3415, 0.827], ["O", 0.4479, 0.8233, 0.754], ["O", 0.9261, 0.2789, 0.9902], ["Ta", 0.2698, 0.0749, 0.2236], ["O", 0.7942, 0.9736, 0.2863], ["O", 0.7546, 0.4372, 0.3581], ["Ta", 0.294, 0.8178, 0.6735], ["O", 0.576, 0.0318, 0.6546], ["O", 0.437, 0.159, 0.8064], ["O", 0.7412, 0.202, 0.3314], ["O", 0.7466, 0.1842, 0.7232], ["O", 0.0149, 0.8356, 0.5524], ["O", 0.2319, 0.5245, 0.2191], ["O", 0.1364, 0.0278, 0.5705], ["Ta", 0.4628, 0.6621, 0.8269], ["O", 0.6362, 0.6872, 0.7771], ["Ta", 0.0719, 0.9928, 0.8874], ["O", 0.5588, 0.3452, 0.2476], ["O", 0.7272, 0.3124, 0.0943], ["O", 0.201, 0.5282, 0.0035], ["O", 0.19, 0.0953, 0.8006], ["O", 0.9797, 0.9483, 0.7646], ["O", 0.8146, 0.8101, 0.8102], ["O", 0.7558, 0.8116, 0.0482], ["O", 0.3569, 0.1362, 0.0909], ["O", 0.0058, 0.5302, 0.2766], ["O", 0.3057, 0.2963, 0.9027], ["Ta", 0.2278, 0.1266, 0.6424], ["Ta", 0.567, 0.7742, 0.4036], ["Sm", 0.2606, 0.6583, 0.361], ["O", 0.4551, 0.5042, 0.8567], ["O", 0.0843, 0.3415, 0.1225], ["O", 0.2971, 0.5237, 0.4888], ["O", 0.1448, 0.1624, 0.222], ["O", 0.0199, 0.6868, 0.764], ["O", 0.7881, 0.4169, 0.8466], ["O", 0.3055, 0.6659, 0.7374], ["Ta", 0.5845, 0.4023, 0.097], ["Ta", 0.7984, 0.8333, 0.2083], ["O", 0.5206, 0.3995, 0.4716], ["O", 0.9382, 0.5066, 0.0472], ["Ta", 0.7446, 0.3565, 0.702], ["O", 0.4117, 0.137, 0.2968], ["Ta", 0.478, 0.9929, 0.7815], ["O", 0.3467, 0.9829, 0.6643], ["O", 0.2211, 0.9409, 0.1531], ["O", 0.8278, 0.7115, 0.6053], ["O", 0.7143, 0.2892, 0.5421], ["O", 0.0087, 0.0028, 0.3758]]}, "structure_after_r2scan": {"lattice_angstrom": [[11.89, -0.042, 0.113], [-0.042, 11.646, 0.046], [0.113, 0.046, 11.687]], "sites_fractional": [["Sm", 0.1551, 0.6846, 0.8965], ["Ta", 0.1094, 0.9117, 0.4452], ["O", 0.1488, 0.2649, 0.6138], ["O", 0.7999, 0.0524, 0.5064], ["Ta", 0.4403, 0.0763, 0.4378], ["O", 0.9614, 0.0636, 0.9748], ["O", 0.3416, 0.6795, 0.95], ["Ta", 0.6877, 0.1296, 0.583], ["O", 0.698, 0.5131, 0.0366], ["O", 0.5045, 0.5964, 0.6451], ["Sm", 0.8742, 0.5806, 0.4136], ["O", 0.6327, 0.8037, 0.2721], ["O", 0.9595, 0.2231, 0.4345], ["O", 0.339, 0.7079, 0.1926], ["Ta", 0.0834, 0.5028, 0.1472], ["Ta", 0.8682, 0.104, 0.3497], ["O", 0.6117, 0.8048, 0.5709], ["O", 0.9099, 0.3184, 0.6642], ["O", 0.9431, 0.8824, 0.1556], ["O", 0.2337, 0.7992, 0.5225], ["Ta", 0.6531, 0.3328, 0.3801], ["O", 0.3466, 0.1665, 0.5359], ["O", 0.7357, 0.5004, 0.6285], ["O", 0.3669, 0.9853, 0.9016], ["O", 0.6644, 0.6397, 0.4523], ["O", 0.5331, 0.3155, 0.972], ["O", 0.605, 0.9472, 0.8594], ["O", 0.1536, 0.1218, 0.9961], ["Ta", 0.3081, 0.1366, 0.9371], ["O", 0.8441, 0.7206, 0.2858], ["Ta", 0.8322, 0.412, 0.0006], ["Ta", 0.6753, 0.6588, 0.6163], ["O", 0.0971, 0.6846, 0.1014], ["Ta", 0.674, 0.8092, 0.9027], ["Ta", 0.3328, 0.5868, 0.0955], ["O", 0.0979, 0.8676, 0.9773], ["O", 0.5952, 0.3401, 0.747], ["O", 0.1815, 0.8542, 0.7729], ["O", 0.4847, 0.9232, 0.4265], ["Ta", 0.0873, 0.8324, 0.1537], ["Ta", 0.9327, 0.7986, 0.6991], ["O", 0.4383, 0.6826, 0.4166], ["O", 0.251, 0.9945, 0.3773], ["O", 0.1162, 0.7995, 0.318], ["Ta", 0.0261, 0.1942, 0.086], ["O", 0.4662, 0.5048, 0.106], ["O", 0.3814, 0.3761, 0.6804], ["O", 0.5399, 0.7323, 0.9525], ["O", 0.5721, 0.1629, 0.453], ["O", 0.0088, 0.4681, 0.5015], ["Ta", 0.4247, 0.4791, 0.564], ["O", 0.9264, 0.1446, 0.1992], ["Ta", 0.0128, 0.3199, 0.5467], ["Ta", 0.4538, 0.3411, 0.8277], ["O", 0.4446, 0.8247, 0.7469], ["O", 0.9396, 0.2868, 0.9893], ["Ta", 0.2685, 0.0663, 0.2236], ["O", 0.786, 0.9758, 0.288], ["O", 0.7571, 0.444, 0.3574], ["Ta", 0.2904, 0.8176, 0.6713], ["O", 0.5627, 0.0409, 0.6417], ["O", 0.4335, 0.1598, 0.8019], ["O", 0.7504, 0.2092, 0.3328], ["O", 0.744, 0.1787, 0.7204], ["O", 0.0109, 0.8345, 0.5534], ["O", 0.2368, 0.5158, 0.219], ["O", 0.1339, 0.0292, 0.5686], ["Ta", 0.459, 0.6633, 0.8251], ["O", 0.6312, 0.6868, 0.7807], ["Ta", 0.068, 0.9973, 0.8851], ["O", 0.57, 0.3434, 0.243], ["O", 0.7378, 0.3119, 0.088], ["O", 0.1971, 0.5252, 0.0108], ["O", 0.1907, 0.0965, 0.7983], ["O", 0.9799, 0.9476, 0.764], ["O", 0.8057, 0.8117, 0.806], ["O", 0.7402, 0.8204, 0.0474], ["O", 0.3538, 0.1263, 0.0865], ["O", 0.0193, 0.5505, 0.2829], ["O", 0.314, 0.2979, 0.9089], ["Ta", 0.2277, 0.1257, 0.6382], ["Ta", 0.5624, 0.7737, 0.4164], ["Sm", 0.2571, 0.653, 0.3634], ["O", 0.4574, 0.5038, 0.8562], ["O", 0.075, 0.3418, 0.1428], ["O", 0.2948, 0.5134, 0.4938], ["O", 0.1469, 0.1547, 0.2178], ["O", 0.0122, 0.6881, 0.7671], ["O", 0.8014, 0.4147, 0.8442], ["O", 0.3062, 0.6655, 0.7365], ["Ta", 0.5949, 0.3991, 0.0907], ["Ta", 0.7819, 0.8369, 0.2078], ["O", 0.5252, 0.406, 0.4667], ["O", 0.9464, 0.5117, 0.051], ["Ta", 0.7499, 0.3546, 0.7028], ["O", 0.409, 0.1273, 0.2949], ["Ta", 0.4737, 0.993, 0.7755], ["O", 0.3424, 0.9834, 0.66], ["O", 0.2174, 0.9323, 0.1523], ["O", 0.8302, 0.7069, 0.6025], ["O", 0.7114, 0.2923, 0.5427], ["O", 0.0028, 0.9997, 0.3763]]}, "run_times": ["r²SCAN and HSE06 on the channel's crystal in our DFT code (4 atoms): 11 s on 16 vCPUs (Intel Xeon).", "melt, quench and vibrations of the glass with PET-MAD, 6 runs (102 atoms): 1,715 to 2,418 s each on 4 vCPUs (AMD EPYC).", "r²SCAN relaxation of the glass in our DFT code, 6 runs (102 atoms): 250 to 516 s each on 16 vCPUs (AMD EPYC, Intel Xeon).", "levels of the glass in our DFT code, once with HSE06 and twice with dielectric-dependent PBE0, 6 runs (102 atoms): 305 to 469 s each on 16 vCPUs (AMD EPYC, Intel Xeon).", "melt and quench of the insulator on the channel with PET-MAD, 10 runs (279 atoms): 1,454 to 2,737 s each on 16 vCPUs (AMD EPYC).", "r²SCAN relaxation of the stack in our DFT code, 10 runs (369 atoms): 457 to 1,137 s each on 16 vCPUs (Intel Xeon)."]}